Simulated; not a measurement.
{"formula": "Na3In3VCl8", "space_group": "R-3m", "property": "refractive index and optical absorption", "method": {"name": "r²SCAN+U+rVV10 by independent particles, moved to HSE06's gap, without excitons, local fields, phonons or spin–orbit coupling", "program": "dft", "known_error": "We have no test on magnets, and in our tests on 54 other crystals with direct gaps over 1.2 eV, it missed the refractive index measured below the gap by 3% on average."}, "notes": ["In a magnet one shift for all transitions is crude, and those within an ion's own shell, which colour many such crystals, are missing.", "Spin–orbit coupling, which is left out, may change the gap and this spectrum.", "HSE06 can hold up moments and open a false gap in a compound that is really a metal, as many with one d electron or a mixed valence are.", "The onsets share the error of HSE06's gap. In our tests on 44 magnetic insulators of 3d metals, HSE06 missed the measured gap, mostly an edge of absorption, by 0.7 eV on average, and was usually too wide.", "The remaining notes are on the crystal's structure and ground state.", "In our tests on five chlorides and bromides, the gap in r²SCAN with a U was up to 1.5 eV too narrow.", "r²SCAN+U+rVV10 can choose the wrong magnetic order, or give one to a crystal that really has none."], "caution": "Some of these results are doubtful; see the notes after them.", "values": {"refractive_index_at_long_wavelengths": 1.91, "electronic_permittivity": 3.65, "refractive_index_at_589_nm": 1.99, "refractive_index_at_589_nm_by_polarisation": {"across c": 1.98, "along c": 2.0}, "birefringence_at_long_wavelengths": 0.039, "birefringence_at_589_nm": 0.02, "abbe_number": null, "onset_of_direct_absorption_at_1_per_μm_eV": 2.86, "onset_above_band_gap_eV": 0.63, "onset_of_direct_absorption_at_10_per_μm_eV": 3.79, "direct_absorption_at_589_nm_per_μm": 0, "efficiency_of_an_ideal_solar_cell_0.5_μm_thick_by_direct_absorption_percent": 5.9}, "structure": {"cell": {"a": 7.898, "c": 22.255}, "sites": [["Na", "9d", 0.5, 0, 0.5], ["In", "9e", 0.5, 0, 0], ["V", "3b", 0, 0, 0.5], ["Cl", "6c", 0, 0, 0.236], ["Cl", "18h", 0.1522, 0.8478, 0.5646]], "relaxed_in": "r²SCAN+U+rVV10 (U = 1 eV on V)", "starting_structure": "a calculated one from the Alexandria database"}, "ground_state": {"method": "r²SCAN+U+rVV10", "program": "dft", "energy_above_hull_meV_per_atom": 54, "magnetic_order": "ferromagnetic", "kind_of_order_is_decided_in_this_method": false}, "notes_on_the_results": {"notes": ["Every transition is moved up by 0.65 eV, which makes the least direct gap 2.34 eV, as in HSE06. The band gap in HSE06 is 2.24 eV, and without phonons nothing is absorbed between the two.", "The transition across r²SCAN+U+rVV10's least direct gap, at Γ, is weak: its Kane energy 2|p|²/m is 0.03 eV, as a mean over polarisations (0.04 across c and 0.00 along c). That is summed over the 2 transitions within about 0.03 eV of the lowest. The first transition at that point whose mean Kane energy is 1 eV or more lies 1.52 eV higher.", "Direct absorption that is under 1 per μm, but can still matter in a thick piece, begins at the least direct gap of 2.34 eV.", "Some polarisation reaches 1 per μm at 2.84 eV, but from 3.48 to 3.68 eV none does, and only at 4.04 eV do they all. By axis, it is first reached at 2.84 eV across c and 4.04 eV along c. In between, the strongest absorption falls back to 0.63 per μm, at 3.65 eV.", "Up to 9 eV, the mean ε₂, smoothed by 0.1 eV, has peaks of 2.7 at 4.4 eV, 5.0 at 6.5 eV and 4.1 at 8.3 eV.", "The mean index rises by 0.0750 from 656 to 486 nm, for an Abbe number of 13.2, which doesn't count, since the crystal absorbs at or near those wavelengths.", "Sunlight (AM1.5G) offers 10.0 mA/cm² above the band gap of 2.24 eV, of which a film 500 nm thick on a mirror, with no reflection at its front, absorbs 3.4 by direct transitions. With only the radiative loss of a perfect absorber with that gap, a film's efficiency would be 5.9%.", "A weaker band lies below the main absorption, and the onset at 1 per μm may be either's.", "The remaining notes are on the crystal's structure and ground state.", "The magnetic order is undecided, since the lowest states are too close to rank with confidence. The spins lie 7.9 Å or more apart and hardly couple, so they would be paramagnetic at all but the lowest temperatures."]}, "run_times": {"this_property": ["HSE06 single point with band energies (15 atoms, 25 k-points, bands at 4 k-points, spin-polarised): 58 s on 16 vCPUs (Intel Xeon).", "r²SCAN+U+rVV10 single point with independent-particle optics (15 atoms, 128 k-points, 146 bands, k·p interpolation between the k-points, spin-polarised): 63 s on 16 vCPUs (Intel Xeon).", "r²SCAN+U+rVV10 single point with independent-particle optics (15 atoms, 128 k-points, 1 k-point for the optics, 33 empty bands, spin-polarised): 36 s on 16 vCPUs (Intel Xeon).", "Together these used 42 vCPU-minutes."]}}